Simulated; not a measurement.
{"formula": "Sr2HfSnO6", "space_group": "P2_1/c", "property": "Seebeck coefficient against doping and temperature", "of": {"carriers": "holes"}, "method": {"name": "Boltzmann equation at a constant relaxation time, on r²SCAN's bands with spin–orbit coupling", "program": "The DFT code and BoltzTraP2 26.3.1", "known_error": "In our only tests with gaps over 1 eV in r²SCAN, on three oxides and TiCoSb, whose gaps reach 2.2 eV, it fell short of all 14 measured coefficients, typically by a third. Our checks add no k-points between the lines that a note describes, so a value can occasionally be off by several times what they show, above all where many bands cross near an edge, as in a supercell."}, "notes": ["Each mass is that of one parabolic band with as many holes and the same conductivity or Seebeck coefficient.", "The values without an axis are for grains of all orientations side by side. In so low a symmetry the axes are the conductivity's principal ones, which are found anew at each doping and temperature.", "While one sign of carrier conducts, the coefficient depends on how the relaxation time changes with energy, and not on its length. The second set of values has scattering in proportion to the density of states, which in doped crystals missed measurements by more, nearly always falling short, and sometimes had the wrong sign.", "Doping only moves the Fermi level in the static crystal's bands, which is crude at 10²¹ per cm³. Phonon drag and polarons are left out, and whether the crystal can be so doped or so heated isn't calculated.", "The remaining notes are on the crystal's structure and ground state.", "The gap in r²SCAN is typically 20 to 30% too narrow, by our tests."], "caution": "Some of these results are doubtful; see the notes after them.", "structure": {"cell": {"a": 5.745, "b": 5.762, "c": 9.949, "beta": 125.24}, "sites": [["Sr", "4e", 0.2556, 0.0246, 0.7504], ["Hf", "2a", 0, 0, 0], ["Sn", "2d", 0.5, 0, 0.5], ["O", "4e", 0.1854, 0.0128, 0.2508], ["O", "4e", 0.2549, 0.7189, 0.0346], ["O", "4e", 0.3156, 0.2202, 0.0341]], "relaxed_in": "r²SCAN", "starting_structure": "a calculated one from the Alexandria database"}, "values": {"net_doping_per_cm3": [1e+18, 1e+19, 1e+20, 1e+21], "seebeck_coefficient_microvolt_per_K": {"300 K": [765, 567, 369, 176], "600 K": [839, 640, 442, 246], "900 K": [886, 687, 489, 292]}, "seebeck_coefficient_with_scattering_by_density_of_states_microvolt_per_K": {"300 K": [722, 523, 326, 133], "600 K": [799, 600, 402, 207], "900 K": [852, 654, 456, 260]}, "seebeck_coefficient_by_axis_microvolt_per_K": {"best conducting": {"300 K": [757, 559, 361, 168], "600 K": [850, 652, 454, 258], "900 K": [894, 695, 497, 300]}, "second": {"300 K": [764, 566, 368, 186], "600 K": [834, 636, 438, 242], "900 K": [884, 686, 488, 292]}, "third": {"300 K": [774, 576, 378, 174], "600 K": [831, 633, 435, 238], "900 K": [878, 679, 481, 284]}}, "conductivity_over_relaxation_time_1e18_per_ohm_m_s": {"300 K": [0.009, 0.09, 0.89, 8.4], "600 K": [0.0063, 0.063, 0.63, 6.0], "900 K": [0.0049, 0.049, 0.49, 4.8]}, "conductivity_over_relaxation_time_by_axis_1e18_per_ohm_m_s": {"best conducting": {"300 K": [0.0093, 0.092, 0.92, 8.4], "600 K": [0.0067, 0.067, 0.67, 6.4], "900 K": [0.0055, 0.055, 0.55, 5.3]}, "second": {"300 K": [0.0089, 0.089, 0.89, 8.4], "600 K": [0.0062, 0.062, 0.61, 5.8], "900 K": [0.0048, 0.048, 0.47, 4.6]}, "third": {"300 K": [0.0087, 0.087, 0.87, 8.3], "600 K": [0.0061, 0.061, 0.6, 5.7], "900 K": [0.0046, 0.046, 0.46, 4.4]}}, "fermi_level_below_the_valence_band_top_eV": {"300 K": [-0.17, -0.11, -0.05, 0.02], "600 K": [-0.4, -0.28, -0.16, -0.04], "900 K": [-0.65, -0.47, -0.29, -0.11]}, "conductivity_mass_in_electron_masses": {"300 K": [3.1, 3.1, 3.2, 3.4], "600 K": [4.5, 4.5, 4.5, 4.7], "900 K": [5.7, 5.7, 5.7, 5.9]}, "seebeck_mass_in_electron_masses": {"300 K": [8.2, 8.2, 8.1, 7.8], "600 K": [7.3, 7.3, 7.2, 7.1], "900 K": [7.0, 7.0, 6.9, 6.9]}, "highest_power_factor_over_relaxation_time_1e10_W_per_m_K2_s": {"300 K": 26, "600 K": 36, "900 K": 41}, "doping_at_that_power_factor_per_cm3": {"300 K": 1e+21, "600 K": 1e+21, "900 K": 1e+21}, "seebeck_coefficient_at_that_power_factor_microvolt_per_K": {"300 K": 176, "600 K": 246, "900 K": 292}, "gap_of_these_bands_eV": 5.0}, "ground_state": {"method": "r²SCAN", "program": "dft", "energy_above_hull_meV_per_atom": 0, "magnetic_order": "none"}, "notes_on_the_results": {"notes": ["The bands have a gap of 5.00 eV, against a gap of 4.99 eV without spin–orbit coupling.", "Within 0.3 eV of their top, the valence bands have maxima at the zone-boundary point k = (0.5, 0.5, −0.5) (one valley, shared by 2 bands), at the zone-boundary point k = (0, 0, 0.5) (one valley, shared by 2 bands, 0.01 eV lower), at the zone-boundary point k = (0.5, 0, 0) (one valley, 0.06 eV lower), at Γ (one valley, 0.10 eV lower) and further off at other points. Here k is in the reciprocal axes of the conventional cell. Valleys with a barrier of under 15 meV between them count as one. Where two bands cross, the interpolation can make the crossing look like a valley.", "The sums count the calculated bands' states within 1.2 eV of the band edges, with BoltzTraP2's limit on the Fermi function's argument (fd._FD_XMAX) set to 60. For the second set, our script finds the mean squared velocity at each energy in bins of 0.005 meV, on up to eight randomly shifted k-meshes.", "BoltzTraP2 interpolated the bands from 739 k-points that symmetry leaves distinct, and misses further points near the edges by about 1 meV. The crystal's lattice planes lie up to 8.1 Å apart, so each k-point near a band edge was put on a line of 12 across the zone, at right angles to those planes. As a check, the sums were repeated with lines of half as many, and with a Fourier series that is smoother from one line to the next, each time with other random shifts. That changes the given tables of Seebeck coefficients and conductivities by 5% or less, with a coefficient's size taken as at least 86 μV/K and at most 500.", "The highest power factor is sought among the dopings of 10¹⁷ to 10²¹ per cm³ that give the coefficient the carriers' own sign, and leave the Fermi level within 0.5 eV of the gap. At 300, 600 and 900 K it is still rising at one of those limits.", "The remaining notes are on the crystal's structure and ground state.", "Learned potentials relaxed some other structures of this formula and put them higher, and DFT didn't calculate them, so one may still be lower."]}, "run_times": {"this_property": ["r²SCAN+SOC single point with band energies, 4 runs (20 atoms, 36 k-points): from 21 s (bands at 46 k-points) to 2.0 min (bands at 109 k-points) on 16 vCPUs, summing to 4.2 min.", "r²SCAN+SOC single point with band energies, 3 runs (20 atoms, 36 k-points): from 65 s (bands at 155 k-points) to 3.0 min (bands at 156 k-points) on 16 vCPUs (Intel Xeon), summing to 6.6 min.", "BoltzTraP2, band interpolation and Boltzmann transport, 3 runs (20 atoms, 20 bands): from 24 s (451 irreducible k-points) to 26 s (739 irreducible k-points) on 4 vCPUs (Intel Xeon), summing to 74 s.", "BoltzTraP2, band interpolation and search for valleys (20 atoms, 20 bands, 279 irreducible k-points): 4 s on 4 vCPUs (AMD EPYC).", "Together these used 3.0 vCPU-hours."]}}